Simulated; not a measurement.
{"formula": "LiAg2IrF8", "space_group": "P2/m", "property": "Mössbauer parameters", "of": {"nucleus": "193Ir"}, "method": {"name": "r²SCAN+rVV10", "program": "dft", "known_error": "These runs use the DFT code's usual PAW data, as the ground state did."}, "notes": ["The hyperfine field rests on the calculated magnetic order, leaves out its orbital and dipolar parts, which can be as large, and isn't given as a value. It has hardly been tested at this nucleus, and may be several times off.", "Spin–orbit coupling is left out, which can move the gradients at and beside Ir. In our tests it moved some heavy elements' by next to nothing, and Bi's in Bi₂Se₃ by over half.", "The gradients are those of the magnetic state, whose order, uneven filling of the orbitals or slight distortion can give a site a gradient or an asymmetry that the structure's symmetry forbids.", "The gradient at Ir depends on how its open d shell is filled, which spin–orbit coupling, left out here, can change. In our tests on four salts of Fe with nearly degenerate d orbitals, the splittings were mostly 1.6 to 3 times too large.", "The remaining notes are on the crystal's structure and ground state.", "Without a U, the gap in r²SCAN+rVV10 of a compound with moments on an open d shell can be several times too narrow.", "The magnetic orders were compared without spin–orbit coupling, which is strong on Ir, and can change which is lowest.", "r²SCAN+rVV10 can choose the wrong magnetic order, or give one to a crystal that really has none."], "structure": {"cell": {"a": 4.77, "b": 6.889, "c": 5.052, "beta": 97.92}, "sites": [["Li", "1a", 0, 0, 0], ["Ag", "2l", 0.5, 0.2352, 0.5], ["Ir", "1b", 0, 0.5, 0], ["F", "2m", 0.32, 0, 0.2365], ["F", "2n", 0.3564, 0.5, 0.2473], ["F", "4o", 0.1207, 0.2933, 0.7869]], "relaxed_in": "r²SCAN+rVV10", "starting_structure": "a calculated one from the Alexandria database"}, "values": {"sites": {"Ir": {"isomer_shift_mm_per_s": -1.55, "quadrupole_splitting_mm_per_s": -4.73, "Vzz_1e21_V_per_m2": -30.5, "asymmetry": 0.19, "Vzz_axis": "towards a neighbouring F", "contact_hyperfine_field_T": null}}}, "ground_state": {"method": "r²SCAN+rVV10", "program": "dft", "energy_above_hull_meV_per_atom": 53, "magnetic_order": "antiferromagnetic"}, "notes_on_the_results": {"notes": ["The parameters are for atoms at rest. Velocities are for the γ ray of 73 keV. The splitting has the sign of eQVzz, for the ground level's tabulated quadrupole moment Q of +751 mb (Stone, IAEA, INDC(NDS)-0833, 2021).", "At Ir the calculation gives a contact hyperfine field of size 44.1 T.", "By Löwdin's projections in the DFT code, Ir's d orbitals hold 6.68 electrons, and dxy + dx²−y² − (dxz + dyz)/2 − dz² is −0.54, with z along the axis of Vzz. These counts move charge from anions to cations, so they compare only between sites with like neighbours, and to about 0.03 electron. A positive imbalance makes Vzz more positive, but uneven p orbitals, which aren't counted, often outweigh it.", "The isomer shift is against Ir metal, from the density at the nucleus by a straight line that is fitted to the measured shifts of 7 sites. So few sites make the known error itself unsure, and five of them are complex ions, which we calculated in salts of our own choice.", "The remaining notes are on the crystal's structure and ground state.", "We don't give the band gap with spin–orbit coupling, which is in doubt."]}, "run_times": {"this_property": ["r²SCAN+rVV10 single point with electric field gradients (24 atoms, 120 k-points, spin-polarised): 33 s on 16 vCPUs (Intel Xeon).", "r²SCAN+rVV10 single point (24 atoms, 120 k-points, spin-polarised): 74 s on 16 vCPUs (Intel Xeon).", "Together these used 29 vCPU-minutes."]}}